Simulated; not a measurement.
{"formula": "CeCrOS2", "space_group": "C2/m", "property": "magnetic moments under pressure", "method": {"name": "r²SCAN, from cells of slightly less and more volume with the shape and atoms relaxed, at 0 K", "program": "dft", "known_error": "In our tests of r²SCAN on three strongly magnetic metals, the net moment's fall with pressure was within 12% of the measured one in two of them, but three times too small in YFe₂, and in 29 crystals whose d ln m/d ln V was 1 or more, another meta-GGA found no magnetic order in half, and typically differed by a factor of two in the rest."}, "notes": ["The remaining notes are on the crystal's structure and ground state.", "r²SCAN leaves the 4f electron of trivalent Ce at the Fermi level, which can make an insulator a metal. A partly filled 4f shell has several states in r²SCAN, and a calculation can end in one that is up to 0.1 eV per atom above the lowest.", "Without a U, r²SCAN can turn an insulating sulfide or selenide with moments into a metal, as r²SCAN did GaV₄S₈ in our tests, though most such metals had no gap in HSE06 either.", "r²SCAN can give a metal moments that are too large, or that the real one lacks, and can choose the wrong order."], "caution": "Some of these results are doubtful; see the notes after them.", "values": {"log_moment_slope_with_log_volume": 0.29, "hydrostatic_bulk_modulus_GPa": 109}, "structure": {"cell": {"a": 11.467, "b": 3.722, "c": 7.96, "beta": 90.09}, "sites": [["Ce", "4i", 0.2326, 0, 0.7064], ["Cr", "2a", 0, 0, 0], ["Cr", "2d", 0, 0.5, 0.5], ["O", "4i", 0.333, 0, 0.4398], ["S", "4i", 0.0425, 0, 0.3022], ["S", "4i", 0.3644, 0, 0.0297]], "relaxed_in": "r²SCAN", "starting_structure": "a measured one from the Crystallography Open Database"}, "ground_state": {"method": "r²SCAN", "program": "dft", "energy_above_hull_meV_per_atom": 0, "magnetic_order": "ferromagnetic", "kind_of_order_is_decided_in_this_method": false}, "notes_on_the_results": {"notes": ["With 2% less and more volume (steps of 0.02 in ln V), and the shape and atoms relaxed, in the same magnetic order, the pressure changes by +2.29 and −2.09 GPa, which is a bulk modulus of 109 GPa. Each 1% of volume changes a by 0.42%, b by 0.29% and c by 0.29%, and the angles too.", "The integral of the spin density's size, which is 0.89 μB per atom, changes by −0.57% when squeezed and by +0.58% when stretched, so d ln m/d ln V is 0.29. The net moment doesn't change.", "Its elastic constants didn't settle whether the structure is mechanically stable, and these results are for it with its symmetry kept.", "The remaining notes are on the crystal's structure and ground state.", "The magnetic order is undecided, since the runs disagree on how the lowest states rank."]}, "run_times": {"this_property": ["r²SCAN relaxation in a fixed cell, 5 runs (10 atoms, 540 k-points, spin-polarised): from 1.9 min (1 step) to 6.8 min (5 steps) on 16 vCPUs (AMD EPYC), summing to 25 min.", "r²SCAN relaxation in a fixed cell, 3 runs (10 atoms, 540 k-points, spin-polarised): from 5.5 min (3 steps) to 14 min (5 steps) on 32 vCPUs, summing to 26 min.", "r²SCAN relaxation in a fixed cell, with its SCF unconverged, 2 runs (10 atoms, 540 k-points, spin-polarised): 3.1 to 3.4 min each on 16 vCPUs (AMD EPYC).", "Together these used 22 vCPU-hours."]}}